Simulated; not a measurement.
{"formula": "NaSrVF6", "space_group": "P312", "property": "Bader charges", "method": {"name": "r²SCAN+U (U = 1 eV on V), with Bader's analysis of the density", "program": "our DFT code", "known_error": "In our tests on over 100 crystals, our DFT code's and VASP's mean charges of an element differed by 0.01 e in the median, and by about 0.3 e at most, in perchlorates, where our DFT code's match a calculation with all the electrons."}, "notes": ["A Bader charge is not an oxidation state: in a salt it's usually smaller, and in an alloy it also counts how the atoms share the space.", "Our own script averages the atoms' charges, and gives any maximum of the density on a bond between two like atoms of a non-metal or metalloid to those atoms.", "The remaining notes are on the crystal's structure and ground state.", "In our tests on five chlorides and bromides, the gap in r²SCAN with a U was up to 1.5 eV too narrow. We have tested no fluoride, whose gap may be several eV too narrow.", "r²SCAN+U can choose the wrong magnetic order, or give one to a crystal that really has none."], "caution": "The crystal's structure or ground state is in some doubt; see the notes after the results.", "values": {"mean_charges_e": {"Na": 0.9, "Sr": 1.76, "V": 2.13, "F": -0.8}, "mean_basin_volumes_Å3": {"Na": 7.7, "Sr": 17.9, "V": 7.7, "F": 16.5}}, "structure": {"cell": {"a": 5.518, "c": 5.075}, "sites": [["Na", "1a", 0, 0, 0], ["Sr", "1d", "1/3", "2/3", 0.5], ["V", "1e", "2/3", "1/3", 0], ["F", "6l", 0.3742, 0.0428, 0.7831]], "relaxed_in": "r²SCAN+U (U = 1 eV on V)", "starting_structure": "a calculated one from the Alexandria database"}, "ground_state": {"method": "r²SCAN+U", "program": "our DFT code", "energy_above_hull_meV_per_atom": 22, "magnetic_order": "ferromagnetic", "kind_of_order_is_decided_in_this_method": false}, "notes_on_the_results": {"notes": ["The remaining notes are on the crystal's structure and ground state.", "Another structure of this formula, one from the Materials Project in space group P2_12_12_1, lies 13 meV per atom below the crystal.", "The magnetic order is undecided, since the lowest states are too close to rank with confidence.", "The gap depends on the order: in r²SCAN+U and on the same k-points, another state, with opposed spins and no net moment, has a gap that is 0.05 eV wider."]}, "run_times": {"this_property": ["Our DFT code, r²SCAN+U single point with Bader charges (9 atoms, 392 k-points, spin-polarised): 54 s on 4 vCPUs (Intel Xeon)."]}}